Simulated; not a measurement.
{"formula": "Cu2HgSiTe2Se2", "space_group": "C2", "property": "point defect", "of": {"defect": "N on Te's site"}, "method": {"name": "DD-RSH-CAM supercell at one k-point, with the atoms held where r²SCAN+rVV10 left them after a search in PBEsol, and corrected for its size", "program": "VASP 6.6.1, with our DFT code for the band gap and the permittivities, and pydefect 0.10.1 for the correction", "known_error": "Four deep acceptors' levels were 0.4 to 1.2 eV deeper than measured."}, "notes": ["Those differ slightly, which adds to the error of any difference between the runs, and can by itself fail a check.", "Charges from +1 to −1 were calculated, in a supercell of 48 atoms whose images lie 11.0 Å apart. There, at one mean-value k-point, away from Γ, VASP relaxed eight defect structures with PBEsol, and then, with r²SCAN+rVV10, the best at each charge that the defect held. A relaxation stops, often at its first step in the second functional, once it is predicted to gain under 4 meV more in the first or 8 meV in the second, and that gain is counted. One that runs out of steps may have up to 50 meV left. The size correction (after Kumagai and Oba) uses a static permittivity of 12.4 to 15.8 by axis, from our DFT code's perturbation theory with r²SCAN. That functional gives this crystal a direct gap of only 0.25 eV, so the permittivity is a rough one, from a coarse k-mesh that avoids the points of high symmetry.", "Only the nearest neighbours are listed, so longer bonds may be left out.", "A shallow level's depth isn't the hybrid's own, since the model takes its mass and permittivity from the study in r²SCAN.", "The remaining notes are on the crystal's structure and ground state.", "r²SCAN+rVV10 puts Cu's and Ag's filled d levels too high, so such a compound's gap is typically 0.6 to 1.1 eV too narrow, and can close."], "caution": "Some of these results are doubtful; see the notes after them.", "values": {"host_band_gap_eV": 1.09, "stable_charges": [0, -1], "transition_levels": [{"charges": "0/-1", "above_valence_band_eV": 0.02, "below_conduction_band_eV": 1.07, "kind": "shallow acceptor"}]}, "structure": {"cell": {"a": 12.661, "b": 5.932, "c": 5.909, "beta": 116.7}, "sites": [["Cu", "4c", 0.2499, 0, 0.2774], ["Hg", "2a", 0, 0.507, 0], ["Si", "2b", 0, 0.0332, 0.5], ["Te", "4c", 0.1391, 0.7859, 0.8607], ["Se", "4c", 0.1297, 0.2366, 0.4011]], "relaxed_in": "r²SCAN+rVV10", "starting_structure": "a calculated one from the Open Quantum Materials Database"}, "ground_state": {"method": "r²SCAN+rVV10", "program": "our DFT code", "energy_above_hull_meV_per_atom": 31, "magnetic_order": "none"}, "notes_on_the_results": {"notes": ["VASP then ran DD-RSH-CAM on two of the defect's structures and on the perfect cell, with the atoms held. Those are the states that were stable in r²SCAN or might become so, and the hybrid hasn't tested any other charge. The valence-band top is the perfect cell's highest level, moved by r²SCAN's step from its k-point to the true top, and the gap of 1.1 eV is DD-RSH-CAM's by our DFT code. These values leave out spin–orbit coupling, which narrows the ground state's gap by 0.06 eV. DD-RSH-CAM's share of exact exchange falls from 100% at short range to 8% at long range, which is the inverse of the crystal's electronic permittivity, and is half way between at 0.4 Å. In our tests DD-RSH-CAM gives Cu₂O its measured gap, but makes those of CuCl, CuBr and CuI 0.5 to 0.8 eV too wide.", "As the Fermi level rises through the gap, the defect's charge goes from 0 to −1. (0/−1) is shallow: no deeper state of its hole was found, and a hydrogen-like model with a calculated band mass of 0.32 free-electron masses binds it by roughly 0.021 eV. No positive state was found to be stable in the gap.", "Counting from the valence-band top, the study from r²SCAN+rVV10's energies, in HSE06's gap of 0.8 eV, has (0/−1) shallow, about 0.021 eV from the valence-band top by a hydrogen-like model.", "At a charge of −1, it has 1 Si at 1.70 Å, 2 Cu at 1.93 to 1.96 Å and 1 Hg at 2.38 Å, where Te had 1 Si at 2.53 Å, 2 Cu at 2.56 Å and 1 Hg at 2.80 Å, and lies 0.4 Å off the site, and 2 Cu atoms have moved 0.7 to 1.0 Å towards the defect's site.", "In DD-RSH-CAM some of the charge is in a band at a charge of 0, so that state is left out.", "At a charge of −1, DD-RSH-CAM leaves a force of 0.9 eV/Å, net of any in the perfect cell, on an atom, so that state might gain up to some tenths of an eV by relaxing.", "These further numbers aren't settled. A state at a charge of 0 isn't counted, since some of the charge is in a band. If it is counted, then by DD-RSH-CAM's own states, at 0 and −1, (0/−1) lies 0.06 eV inside the valence band. The energy of so spread a hole depends on the cell. At its one k-point, the perfect crystal's highest filled level lies 0.31 eV below the valence-band top, and the hole gains up to 0.14 eV by exchange with itself."]}, "run_times": {"this_property": ["Our DFT code, r²SCAN DFPT permittivity and Born charges with their ground state (8 atoms, 200 k-points, 9×9×9 k-mesh for the density and further k-points of its own for the field's response): 2.8 min on 16 vCPUs (AMD EPYC).", "Our DFT code, RPA@r²SCAN dielectric matrix at one q-point with its ground state (8 atoms, 4 k-points, 827 empty bands, 150 eV screening cutoff): 37 s on 16 vCPUs (AMD EPYC).", "Our DFT code, DD-RSH-CAM single point (8 atoms, 75 k-points): 2.2 min on 16 vCPUs (AMD EPYC).", "Our DFT code, DD-RSH-CAM's screened stand-in single point with band energies (8 atoms, 75 k-points, bands at 1 k-point): 2.5 min on 16 vCPUs (AMD EPYC).", "Our DFT code, r²SCAN single point, 2 runs (8 atoms): 9 s (48 k-points) and 23 s (200 k-points) on 4 vCPUs (AMD EPYC).", "Our DFT code, r²SCAN single point with band energies (8 atoms, 135 k-points, bands at 172 k-points): 20 s on 16 vCPUs (AMD EPYC).", "Our DFT code, r²SCAN single point with band energies (8 atoms, 135 k-points, bands at 5 k-points): 14 s on 4 vCPUs (AMD EPYC).", "Our DFT code, HSE06 single point with band energies, 2 runs (8 atoms, 75 k-points): 95 s (bands at 1 k-point) and 2.4 min (bands at 5 k-points) on 16 vCPUs (AMD EPYC).", "Our DFT code, HSE06 single point (8 atoms, 75 k-points): 59 s on 16 vCPUs (AMD EPYC).", "Our DFT code, r²SCAN single point with band energies (8 atoms, 5×5×5 k-mesh, bands at 4 k-points): 13 s on 4 vCPUs (AMD EPYC 9R45).", "Our DFT code, r²SCAN DFPT permittivity and Born charges with their ground state (8 atoms, 50 k-points): 7.2 min on 4 vCPUs (AMD EPYC 9R45).", "Our DFT code, r²SCAN DFPT Γ-point phonons with their ground state (8 atoms, 50 k-points): 57 min on 4 vCPUs (Intel Xeon 6975P-C).", "pydefect, finite-size charge corrections, 8 runs: 1 to 2 s each on 4 vCPUs, summing to 12 s.", "Its runs, timed or not, include those on the perfect crystal, and the semilocal search for the defect's structures."]}}